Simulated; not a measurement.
{"title": "On fluorinated rutile SnO₂(110), with 9.3 F per nm², one Sn atom takes 1 NH₂ in exchange for the surface's halide", "sort": "ligand exchange", "process": "A model of a step in thermal atomic layer etching. Materials and reagents are varied systematically, so this pair needn't be a known or workable etch.", "surface": "fluorinated rutile SnO₂(110), with 9.3 F per nm². The reacting atom is one of the top Sn atoms, chosen for its bonds to F. It starts with 5 O and 1 F as neighbours, of which 1 F is terminal.", "notation": "Each energy is that of its equation's right side less the left, so it's negative where energy is released. What isn't in square brackets is a gas.", "series": [{"series": "On fluorides and fluorinated surfaces, a metal atom takes 1 NH₂ in exchange for the surface's halide", "what_changes": "the surface", "here": "fluorinated rutile SnO₂(110), with 9.3 F per nm²"}, {"series": "On fluorinated rutile SnO₂(110), with 9.3 F per nm², one Sn atom takes 1 of an anionic ligand in exchange for the surface's halide", "what_changes": "the ligand", "here": "NH₂"}, {"series": "On fluorinated rutile SnO₂(110), with 9.3 F per nm², one Sn atom takes one NH₂ after another", "what_changes": "their number", "here": 1}], "method": {"slab": "The slab was cut from the bulk crystal, with 4 trilayers, of which the lowest 2 are held. Some of the top layer's O were each exchanged for two F, at places that were sought with the learned potential PET-MAD and ranked in r²SCAN+rVV10. Its back has the same ending, which is held too. For this record DFT relaxed all but the 78 held atoms of the slab's 156 (Sn₄₈O₈₄F₂₄), in a periodic cell of 11.71 by 11.71 Å at 70° (1.29 nm²) that is 35 Å high.", "dft": "Plane-wave PAW DFT in our DFT code, with a cutoff of 570 eV (around which the plane waves fade out), the Γ point alone, Gaussian smearing of 0.02 eV and a dipole correction. Each gas is one molecule in a box, at the same cutoff. Structures were converged on r²SCAN+rVV10's own forces, to 0.03 eV/Å unless a doubt says otherwise, by our optimiser, in which a learned potential only chooses the next point. Each energy is then a single point with a search for lower electronic states, magnetic ones included. The values in HSE06-D3(BJ), rev-vdW-DF2, RPBE and ωB97M-V are such single points on r²SCAN+rVV10's structures, and not those methods' own minima or saddles. RPBE has no dispersion term, so can put a state that dispersion binds, as it does a large adsorbed molecule, far too high.", "search": "Each changed surface was searched with the potential PET-MAD-S 1.6, learned from r²SCAN without spin, with D3(BJ) added, in 144 to 768 relaxations from random starts, short hot dynamics, ligands placed anew and hops of anions. Only forms in which every ligand is whole and bonded to the reacting atom, and no other metal atom has moved by over 1.6 Å, were counted. Those counts include a deeper search, from new starts and with more moves of anions, for the surface without its Sn atom and 4 F. The vacancy was also searched without the limit on moves, which gained 0.1 eV at most. Molecules' shapes and spins were searched with the learned potential OrbMol-v2. DFT relaxed the lowest one or few of each, and its own lowest is given. A lower form may exist."}, "known_errors": ["This sort missed our check against the temperatures at which chlorosilanes and TiCl₄ begin to etch fluoride powders, which tests only an order. Over 17 cases, the energy of an atom's whole removal from one flat face in r²SCAN+rVV10 put 28 of 38 like pairs (74%) in the measured order, where the mark was 75% and chance gives 50%. Those cases rest on seven slabs, and no other ligand or sort of surface was tested.", "A search with twice the effort and another seed led DFT to a form of one of the changed surfaces over 0.1 eV lower in 11 of 46 repeated cases (by up to 1.33 eV). Those repeats were made without any deeper search. On halides, slabs with 1.5 to 2.1 times the atoms changed 12 cases' energies by 0.076 eV on average (2.1% of their mean size), and by at most 0.22. VASP, on the same structures and where it found the same total moments, changed 26 cases' energies by 0.035 eV on average (1.3% of their mean size), and by at most 0.18. A finer k-mesh changed 24 cases' energies by 0.007 eV on average (0.2% of their mean size), and by at most 0.08.", "With two or more ligands on the atom, one search alone can miss a far lower form. ", "Molecules and crystals passed our check of the changes between like cases, against measured or tabulated enthalpies, which include the vibrations that these energies lack. r²SCAN+rVV10's mean errors, with their shares of the enthalpies' mean size, were 0.17 eV (5%) for 19 sublimations of halides, 0.10 eV (9%) for 13 gaseous dimers and adducts, 0.31 eV (33%) for 9 gas reactions that each exchange two to four F for Cl (half of it from InF₃ alone) and 0.33 eV (35%) for 4 reactions that form gaseous acetylacetonates. In the first two groups its values mostly lie above the enthalpies. On r²SCAN+rVV10's structures the four shares were 4, 8, 50 and 52% in HSE06-D3(BJ); 11, 10, 39 and 46% in rev-vdW-DF2; 43, 42, 41 and 53% in RPBE; 4, 5, 35 and 24% in ωB97M-V.", "Energies are electronic ones, extrapolated to no smearing, with no zero-point, thermal or entropy terms and no spin–orbit coupling. They hold for this slab and coverage, and the slab's size wasn't varied for this case.", "These are differences between minima. No barrier was calculated, nor any decomposition of the ligands, and each gas is the one written molecule, though some would condense or form larger ones."], "doubts": ["Binding on this face changes with the number of layers. On the bare slab, split water is bound about 0.1 eV (6%) more weakly than with five or six."], "values": [{"quantity": "energy to take up the last ligand from its acid", "definition": "[the starting surface] + NH₃ → [the surface with 1 NH₂ on its Sn atom and 1 F fewer] + HF", "eV": {"r²SCAN+rVV10": 0.36, "HSE06-D3(BJ)": 0.24, "rev-vdW-DF2": 0.23, "RPBE": 0.43}, "agreement": "The 3 methods with dispersion agree on the sign, and span 0.13 eV, or 36% of r²SCAN+rVV10's value. RPBE, without dispersion, has the same sign as r²SCAN+rVV10."}, {"quantity": "energy for the atom to leave with its ligands", "definition": "[the surface with 1 NH₂ on its Sn atom and 1 F fewer] → [the surface without its Sn atom and 4 F] + SnF₃(NH₂)", "eV": {"r²SCAN+rVV10": 5.93, "HSE06-D3(BJ)": 5.73, "rev-vdW-DF2": 4.73, "RPBE": 2.56}, "agreement": "The 3 methods with dispersion agree on the sign, and span 1.20 eV, or 20% of r²SCAN+rVV10's value. RPBE, without dispersion, has the same sign as r²SCAN+rVV10."}, {"quantity": "energy for the atom to leave as its plain halide", "definition": "[the starting surface] → [the surface without its Sn atom and 4 F] + SnF₄", "eV": {"r²SCAN+rVV10": 5.96, "HSE06-D3(BJ)": 5.73, "rev-vdW-DF2": 4.69, "RPBE": 2.67, "ωB97M-V": 5.98}, "agreement": "The 4 methods with dispersion agree on the sign, and span 1.29 eV, or 22% of r²SCAN+rVV10's value. RPBE, without dispersion, has the same sign as r²SCAN+rVV10."}, {"quantity": "energy of the whole removal from this site", "definition": "[the starting surface] + NH₃ → [the surface without its Sn atom and 4 F] + SnF₃(NH₂) + HF", "eV": {"r²SCAN+rVV10": 6.28, "HSE06-D3(BJ)": 5.97, "rev-vdW-DF2": 4.96, "RPBE": 2.99, "ωB97M-V": 6.25}, "agreement": "The 4 methods with dispersion agree on the sign, and span 1.32 eV, or 21% of r²SCAN+rVV10's value. RPBE, without dispersion, has the same sign as r²SCAN+rVV10."}], "notes": ["In the search for the surface with 1 NH₂ on its Sn atom and 1 F fewer, the learned potential met a form 0.92 eV below its own lowest, in which a ligand was no longer bonded to the reacting atom, and which DFT didn't calculate. That form was passed over, so the state may be metastable."], "states": {"about": "All of these are r²SCAN+rVV10's, unless a key names another method. An atom's number is its place in the cell, and a bonded neighbour is any atom within about 1.3 times the sum of the covalent radii. A slab's gap and edges are those of the whole thin slab at its k-points, surface states and underside included, so they aren't the material's own. Where a molecule has no bound empty level, its LUMO is a state of its box. The dipole is the whole cell's, and is positive where its positive end is on top. Numbers differ from state to state. Positions are those of the reacting atom, its ligands and their bonded neighbours, or of the atoms around a vacancy, with the vacuum along +z.", "each": [{"state": "the starting surface", "formula": "Sn₄₈O₈₄F₂₄", "bonded_neighbours_Å": {"Sn139": "F151 1.90, O109 2.09, O123 2.09, O131 2.09, O127 2.09, O121 2.09"}, "bonds_that_tie_it_to_the_surface_Å": {"Sn139": [2.09, 2.09, 2.09, 2.09, 2.09]}, "bader_charges_e": {"Sn139": 2.65}, "gap_eV": {"r²SCAN+rVV10": 2.17, "HSE06-D3(BJ)": 3.29}, "band_edges_from_the_vacuum_eV": {"r²SCAN+rVV10": {"highest_filled": -9.93, "lowest_empty": -7.76}, "HSE06-D3(BJ)": {"highest_filled": -10.93, "lowest_empty": -7.64}}, "dipole_e_Å": -0.01, "positions_Å": "O109 7.16 0.92 16.07; O121 9.24 0.74 18.04; O123 6.62 -1.09 18.04; O127 5.08 1.10 18.04; O131 7.70 2.94 18.04; Sn139 7.16 0.92 18.15; F151 7.16 0.92 20.05"}, {"state": "the surface with 1 NH₂ on its Sn atom and 1 F fewer", "formula": "Sn₄₈NH₂O₈₄F₂₃", "bonded_neighbours_Å": {"Sn139": "N156 2.01, O131 2.11, O127 2.11, O123 2.12, O121 2.13, O109 2.13"}, "bonds_that_tie_it_to_the_surface_Å": {"Sn139": [2.11, 2.11, 2.12, 2.13, 2.13]}, "ligands'_bonds_to_metal_atoms_Å": ["NH₂: N156–Sn139 2.01"], "rise_from_its_starting_place_Å": 0.08, "bader_charges_e": {"Sn139": 2.49, "N156": -1.23, "sum over the ligands": -0.4}, "gap_eV": {"r²SCAN+rVV10": 0.5, "HSE06-D3(BJ)": 1.23}, "band_edges_from_the_vacuum_eV": {"r²SCAN+rVV10": {"highest_filled": -7.74, "lowest_empty": -7.24}, "HSE06-D3(BJ)": {"highest_filled": -8.39, "lowest_empty": -7.16}}, "dipole_e_Å": 0.36, "positions_Å": "O109 7.16 0.92 16.10; O121 9.26 0.74 18.04; O123 6.61 -1.11 18.04; O127 5.06 1.10 18.01; O131 7.72 2.96 18.01; Sn139 7.15 0.93 18.23; N156 7.04 1.10 20.22; H157 7.95 1.26 20.65; H158 6.58 0.30 20.65"}, {"state": "NH₃", "formula": "NH₃", "bonded_neighbours_Å": {"H1": "N2 1.01"}, "bader_charges_e": {"H1": 0.35, "N2": -1.05}}, {"state": "HF", "formula": "HF", "bonded_neighbours_Å": {"H1": "F2 0.92"}, "bader_charges_e": {"H1": 0.72, "F2": -0.72}}, {"state": "the surface without its Sn atom and 4 F", "formula": "Sn₄₇O₈₄F₂₀", "other_starts_relaxed_by_dft_lie_higher_by_eV": [0.21, 0.46], "bonded_neighbours_Å": {"O109": "Sn85 1.97, Sn90 1.98", "O121": "Sn135 1.94, Sn143 1.95", "O131": "Sn136 1.94, Sn143 1.95", "O123": "Sn139 1.95, Sn133 1.95", "O127": "Sn139 1.95, Sn134 1.95", "Sn139": "O123 1.95, O127 1.95, O110 2.01, O126 2.16, O129 2.16", "Sn143": "O131 1.95, O121 1.95, O111 2.01, O122 2.11, O132 2.11", "Sn133": "O123 1.95, O128 2.04, O117 2.05, O115 2.06, F144 2.09, F149 2.15"}, "gap_eV": {"r²SCAN+rVV10": 1.68, "HSE06-D3(BJ)": 2.74}, "dipole_e_Å": 1.01, "positions_Å": "O109 7.17 0.92 16.01; O121 9.44 0.78 18.42; O123 6.51 -1.29 18.44; O127 4.86 1.07 18.44; O131 7.81 3.11 18.42; Sn133 7.75 -2.73 18.02; Sn139 4.66 -0.83 18.03; Sn143 9.67 2.67 18.02"}, {"state": "SnF₃(NH₂)", "formula": "SnNH₂F₃", "bonded_neighbours_Å": {"Sn1": "F2 1.89, F4 1.89, F3 1.90, N5 2.00"}, "bader_charges_e": {"Sn1": 2.54, "F2": -0.7, "F3": -0.71, "F4": -0.7, "N5": -1.22}, "homo_lumo_gap_eV": {"r²SCAN+rVV10": 4.76, "HSE06-D3(BJ)": 5.84}, "positions_Å": "Sn1 8.31 7.87 8.40; F2 6.47 7.89 8.85; F3 9.12 6.81 9.77; F4 9.00 9.61 8.67; N5 8.55 7.32 6.50; H6 9.52 7.33 6.23; H7 8.19 6.39 6.33"}, {"state": "SnF₄", "formula": "SnF₄", "bonded_neighbours_Å": {"Sn1": "F5 1.88, F4 1.88, F2 1.88, F3 1.88"}, "bader_charges_e": {"Sn1": 2.72, "F5": -0.68}}]}, "run_times": ["r²SCAN+rVV10 relaxation in our DFT code, with the learned potential PET-MAD choosing the steps, 7 runs (151 to 158 atoms): 72 to 251 s each on 16 vCPUs (AMD EPYC, Intel Xeon).", "r²SCAN+rVV10 single point in our DFT code, with a search for lower electronic states, 7 runs (151 to 158 atoms): 98 to 173 s each on 16 vCPUs (AMD EPYC).", "search for low forms with the learned potential PET-MAD and D3(BJ), 5 runs (151 to 158 atoms): 2,344 to 5,797 s each on 16 vCPUs (AMD EPYC, Intel Xeon).", "search for low forms with the learned potential PET-MAD and D3(BJ) (156 atoms): 2,001 s on 32 vCPUs (Intel Xeon).", "rev-vdW-DF2 single point in our DFT code, with a search for lower electronic states, 4 runs (151 to 158 atoms): 67 to 261 s each on 16 vCPUs (AMD EPYC, Intel Xeon).", "RPBE single point in our DFT code, with a search for lower electronic states, 4 runs (151 to 158 atoms): 55 to 320 s each on 16 vCPUs (AMD EPYC, Intel Xeon).", "HSE06-D3(BJ) single point in our DFT code, with a search for lower electronic states (156 atoms): 15 s on one H200.", "ωB97M-V single point in our DFT code, with a search for lower electronic states (156 atoms): 35 s on one H200.", "HSE06-D3(BJ) single point in our DFT code, with a search for lower electronic states (158 atoms): 22 s on one H100.", "search for a molecule's low forms with the learned potential OrbMol-v2, 4 runs (2 to 7 atoms): 13 to 19 s each on 8 vCPUs (AMD EPYC, Intel Xeon).", "r²SCAN+rVV10 relaxation of a molecule in our DFT code, with the learned potential OrbMol-v2 choosing the steps, 4 runs (2 to 7 atoms): 12 to 30 s each on 16 vCPUs (AMD EPYC, Intel Xeon).", "r²SCAN+rVV10 single point of a molecule in our DFT code, with a search for lower electronic states, 4 runs (2 to 7 atoms): 32 to 81 s each on 8 vCPUs (AMD EPYC, AMD EPYC 9755, Intel Xeon).", "rev-vdW-DF2 single point of a molecule in our DFT code, with a search for lower electronic states, 4 runs (2 to 7 atoms): 18 to 50 s each on 8 vCPUs (AMD EPYC, AMD EPYC 9755, Intel Xeon).", "RPBE single point of a molecule in our DFT code, with a search for lower electronic states, 4 runs (2 to 7 atoms): 9 to 29 s each on 8 vCPUs (AMD EPYC, AMD EPYC 9755, Intel Xeon).", "HSE06-D3(BJ) single point of a molecule in our DFT code, with a search for lower electronic states, 2 runs (2 to 4 atoms): 19 to 54 s each on 8 vCPUs (AMD EPYC, Intel Xeon).", "ωB97M-V single point of a molecule in our DFT code, with a search for lower electronic states, 2 runs (2 to 4 atoms): 66 to 191 s each on 8 vCPUs (AMD EPYC, Intel Xeon).", "HSE06-D3(BJ) single point in our DFT code, with a search for lower electronic states, 2 runs (151 atoms): 732 to 964 s each on 16 vCPUs (AMD EPYC, Intel Xeon).", "ωB97M-V single point in our DFT code, with a search for lower electronic states, 2 runs (151 atoms): 1,204 to 1,850 s each on 16 vCPUs (AMD EPYC, Intel Xeon).", "HSE06-D3(BJ) single point of a molecule in our DFT code, with a search for lower electronic states (7 atoms): 10 s on one H100.", "ωB97M-V single point of a molecule in our DFT code, with a search for lower electronic states (7 atoms): 16 s on one H100.", "HSE06-D3(BJ) single point of a molecule in our DFT code, with a search for lower electronic states (5 atoms): 10 s on one H200.", "ωB97M-V single point of a molecule in our DFT code, with a search for lower electronic states (5 atoms): 13 s on one H200."]}